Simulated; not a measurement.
{"series": "the step X–Y + H₂ → X–H + H–Y (X and Y are the bond's own atoms), at the bonds of one interface in a stack of HfO₂ on Ge(001), at interface 1, the upper (001) face of Ge under HfO₂", "what_changes": "the bond", "about": "These values are gathered from the members' own records, and the series may have further members that aren't given here. A pair of members is compared in the methods that have both. The methods disagree on it if two put it in opposite orders, each by more than any stated margin, and it's otherwise too close to tell if one is within that margin. Signs are counted likewise. A percentage is null where the mean size is within the margin. Agreement between methods doesn't show that they're right.", "quantities": [{"quantity": "the reaction energy, in eV", "methods_and_checks": ["Plane-wave PAW DFT, with waves that fade out about a cutoff of 510 eV and end at 561, the one k-point (¼, ¼, ¼) and 0.01 eV of Gaussian smearing. A learned potential proposed each route, and r²SCAN and HSE06 each relaxed its ends and its elastic band, unless a member's note says otherwise. The other hybrids are single points on HSE06's path, and the other functionals on r²SCAN's. Each member has its own lowest route, so the partner atoms can differ, as well as what the series changes. A route has a start and an end. Each is this route's own local minimum, with the reactants or the products side by side, and their lowest form can lie well under it. Against 10 measured activation energies of H₂'s reaction with dangling bonds and of the H's loss, with zero-point terms, HSE06 was 0.35 eV off on average (16% of their size). That missed our marks, but beat predicting no change between like cases. The others' mean misses were: HISS 0.36 eV (17%), r²SCAN 0.39 eV (18%). At the Si and Ge of a channel, its barriers counted from H₂ in the gas were on average 0.33 eV too low (21%), and its energies to free an H atom 0.48 eV too high (18%). Some of the measured barriers count from H₂ dissolved in the oxide, which could move that first error by 0.1 eV (6%) either way. Those are all in Si, SiGe, SiC or SiO₂, and no other material's, passivant's or step's energy was checked."], "members": [{"member": "one of the stack's own Ge–O bonds, at Ge82–O89, 0.0 Å into the Ge from interface 1, the upper (001) face of Ge under HfO₂", "note": "In HSE06 and r²SCAN the step between the relaxed ends differs from its name, as Ge74–Ge82 also breaks and Ge82–O181 also forms. In HSE06 and r²SCAN the program warned that an end may lie above its minimum, which would make the barrier from it too low. In HSE06 the path dips at least 0.09 eV under its start on that side of the top, so the barrier from that dip is higher. In HSE06 the path dips at least 0.17 eV under its end on that side of the top, so the barrier from that dip is higher.", "HSE06": 0.02, "HISS": 0.11, "r²SCAN": 0.17, "r²SCAN+rVV10": 0.14, "RPBE": 0.07}, {"member": "one of the stack's own Hf–O bonds, at Hf137–O93, 1.8 Å into the amorphous HfO₂ from interface 1, the upper (001) face of Ge under HfO₂", "note": "In r²SCAN the program warned that an end may lie above its minimum, which would make the barrier from it too low. In r²SCAN the path passes a well of at least 0.67 eV, so it is more than one step, and only one of its tops was climbed. The hybrids' values are single points on r²SCAN's path.", "HSE06": 0.98, "HISS": 1.13, "r²SCAN": 1.05, "r²SCAN+rVV10": 1.02, "RPBE": 0.93}], "agreement": {"margin": 0.05, "all methods": {"on_each_member's_sign": {"agree": 1, "disagree": 0, "too_close_to_tell": 1}, "on_each_pair's_order": {"agree": 1, "disagree": 0}}, "HISS against HSE06": {"on_each_member's_sign": {"agree": 1, "disagree": 0, "too_close_to_tell": 1}, "on_each_pair's_order": {"agree": 1, "disagree": 0}, "mean_difference": 0.12, "mean_absolute_difference_as_percent_of_the_mean_size": 24.0, "mean_absolute_difference_in_changes_between_members_as_percent_of_their_mean_size": 6.2}, "r²SCAN against HSE06": {"on_each_member's_sign": {"agree": 1, "disagree": 0, "too_close_to_tell": 1}, "on_each_pair's_order": {"agree": 1, "disagree": 0}, "mean_difference": 0.11, "mean_absolute_difference_as_percent_of_the_mean_size": 22.0, "mean_absolute_difference_in_changes_between_members_as_percent_of_their_mean_size": 8.3}, "r²SCAN+rVV10 against HSE06": {"on_each_member's_sign": {"agree": 1, "disagree": 0, "too_close_to_tell": 1}, "on_each_pair's_order": {"agree": 1, "disagree": 0}, "mean_difference": 0.08, "mean_absolute_difference_as_percent_of_the_mean_size": 16.0, "mean_absolute_difference_in_changes_between_members_as_percent_of_their_mean_size": 8.3}, "RPBE against HSE06": {"on_each_member's_sign": {"agree": 1, "disagree": 0, "too_close_to_tell": 1}, "on_each_pair's_order": {"agree": 1, "disagree": 0}, "mean_difference": 0.0, "mean_absolute_difference_as_percent_of_the_mean_size": 10.0, "mean_absolute_difference_in_changes_between_members_as_percent_of_their_mean_size": 10.4}}}]}